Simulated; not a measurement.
{"step": "Si2Cl6* → 2 SiCl3*", "covered_by": "PF3*, 6 in the cell, or 3.8 a nm²", "face": "IrSi(011)", "about": "Part of a network of reactions for the thermal atomic layer deposition of IrSi on itself. The slab was cut from the crystal at rev-vdW-DF2's lattice (a = 5.556, b = 3.295, c = 6.265 Å), and is 7.4 Å thick, with its lowest 50% of atoms held and Si outermost. In rev-vdW-DF2 it had the lowest surface energy, by only 1 to 3%, of 38 endings of 9 low-index faces that aren't polar, each in its smallest cell, at chemical potentials midway between those of the film's equilibria with its two neighbouring solids. In rev-vdW-DF2's tests of this slab with Cl, CO and an adatom, a finer k-mesh than the energies' moved an energy of adsorption by up to 0.03 eV (1.6%), and more held layers by 0.07 eV (4.1%), where the percentages are of those energies' mean size.", "method": "Plane-wave PAW DFT in our DFT code. rev-vdW-DF2 made the structures and vibrations, from starts that learned potentials proposed, and r²SCAN+rVV10, optB88-vdW and RPBE are single points on those structures. optB88-vdW is close kin to rev-vdW-DF2, so their agreement shows little. RPBE has no dispersion, so it binds large fragments too weakly, to the slab and to each other. A star marks what is adsorbed. Energies are electronic, with no zero-point energy unless they say so. PET-MAD ran with D3 dispersion. The slab is Ir48Si48, with its lowest 48 atoms held, in a cell of 1.57 nm² by 27.5 Å, with a dipole correction. Its k-mesh is 2×2 shifted for structures and 2×2 shifted for energies, which are extrapolated from a Gaussian smearing of 0.2 eV. Each energy had a search for lower electronic states. rev-vdW-DF2's also tested for a magnet, and the other methods have spin only where it found one. In a bond or a structure the slab's atoms are marked (s) and the layer's (l), and z is from the slab's highest atom under the layer alone. Atoms count as bonded within 1.22 times the sum of their covalent radii plus 0.1 Å, and hollows of different stacking aren't told apart. Wavenumbers are with the slab held still, so by the reduced mass the stretch of a bond to one of its atoms is too low, by up to about half where that atom is much the lighter. The layer is held still too, so the stretch of a heavy atom's bond to one of its light atoms can be several times too low. The layer's copies are spectators, and whatever the equation names is added to them. Every structure has that same count, which stay whole on the slab but are arranged anew, and its energy is taken against the layer alone, as its own search arranged it, which needn't be the lowest way. What is added can squeeze the spectators into the rest of a small cell, which can cost more than on a wide face at this coverage. Only a metal atom that is added, bare or in a complex, may bond to spectators, and not if one of its ligands is their like. Any other bond to one counts as another species, and so as another step. Whether such a layer would form, or last at a process's temperature, isn't tested here. Each reactant and product is at its lowest found, in a cell of its own with the whole layer. But Si2Cl6* was sought by landing the free molecule, so a lower form may lie behind a barrier. A path may pass through such a form, and the values still count from the given one.", "the_layer_alone_in_rev-vdW-DF2": {"copies_by_their_bonds": {"P to 1 Ir": 6}}, "search": "The learned potential PET-MAD began 36 scans and 80 guesses with the bonds half made, and refined the lowest. DFT tried 1 of its lowest paths, and a lower one may exist. Moves between sites, of the spectators too, are taken to be faster than the step.", "known_errors": ["Against 15 barriers of small molecules on Ru, Rh, Ir and NiAl, derived from measurements (three are those of functionals that match molecular beams, one of them RPBE), the mean absolute error was 0.41 eV (46% of the mean size) in rev-vdW-DF2, 0.50 (55%) in r²SCAN+rVV10, 0.35 (39%) in optB88-vdW and 0.16 (18%) in RPBE. On average rev-vdW-DF2 put the 7 from the gas 0.56 eV (77%) too low, the 5 splittings on the surface 0.29 eV (31%) too low and the 3 recombinations 0.28 eV (22%) too high. In rev-vdW-DF2, 29 differences between them of over 0.2 eV (0.87 on average) were 58% off, and 86% had the right sign. So rev-vdW-DF2 missed our pass mark (0.2 eV and 25%, with differences under 50% off and 85% right in sign). RPBE met it. Trends between faces are barely tested. No measured case had a halogen, a precursor or a large ligand, or was on Mo or a silicide.", "That check is of clean faces. Among spectators only two values were checked, water's binding among O on Ru and CO's barrier to burning among O on Rh (with 0.44 of a layer, against the measured 0.5), and the mean absolute error was 0.18 eV (20% of the mean size) in rev-vdW-DF2, 0.33 (37%) in r²SCAN+rVV10, 0.18 (21%) in optB88-vdW and 0.27 (30%) in RPBE. These are too few for a pass.", "A lower arrangement may exist. A fragment that is no step's reactant has seldom had such a start.", "Of 161 random states and tops on covered faces, a search twice as long from another seed found one lower by over 0.1 eV for 29 (18%), by 1.12 eV at most, and only a higher one for 25. It found one for 1 of the 2 that had none.", "In 14 random cases with no spin in the narrower cells, VASP's r²SCAN+rVV10 gave the saddles' heights over their two ends within 0.008 eV of this program's on average (1.0% of their mean size), and 0.04 eV at worst."], "outcome": "On the lowest proposed path DFT couldn't converge this step's saddle, so the barrier is only an estimate, which may be too high or too low. The top is no stationary point: DFT relaxed it with its reacting coordinates held where PET-MAD's path was highest, and with springs on any other bond within the adsorbate that was about to part. ", "in_rev-vdW-DF2": {"apart": {"Si2Cl6*": "it lies clear of the slab"}, "at_the_top": {"bonds_to_the_slab_Å": {"Si2–Si(s)": [2.48], "Cl6–Ir(s)": [2.66, 2.67], "Cl7–Si(s)": [2.35]}, "own_bonds_Å": {"Cl1–Si2": 2.12, "Si2–Cl3": 2.09, "Si2–Cl4": 2.08, "Si5–Cl6": 2.4, "Si5–Cl7": 2.33, "Si5–Cl8": 2.1}, "bader_charge_e": -0.71, "bader_charges_e": {"Cl1": -0.69, "Si2": 1.83, "Cl3": -0.71, "Cl4": -0.69, "Si5": 1.42, "Cl6": -0.52, "Cl7": -0.66, "Cl8": -0.7}, "work_function_eV": {"the_layer_alone": 5.29, "with_it": 5.43}, "wavenumbers_cm-1": "14i 51 57 60 85 86 92 96 112 119 132 142 156 160 185 188 194 236 255 311 449 470 473 506", "to_the_nearest_spectators_Å": ["Cl6–F(l) 2.77", "Cl4–F(l) 2.77", "Cl7–F(l) 2.78"]}}, "notes": ["The clean face's top is no saddle.", "The two faces' tops are bound in unlike ways, so their difference includes a change of path.", "In RPBE the reactant lies above the free molecule at this structure, so barriers and rates from that state mean little there."], "run_times": ["a search for a fragment's layers with the learned potential PET-MAD (144 atoms): 4,819 s on 16 vCPUs (AMD EPYC).", "anneals by molecular dynamics, and relaxations with a learned potential, and not DFT (120 atoms): 139 s on one shared H100.", "relaxations with a learned potential, and not DFT (120 atoms): 2 s on one shared H100.", "rev-vdW-DF2 relaxation of a slab in our DFT code, 5 runs (120 atoms): 153 to 435 s each on 16 vCPUs (AMD EPYC, Intel Xeon).", "rev-vdW-DF2 single point on a slab in our DFT code, with a search for lower electronic states, 4 runs (120 to 128 atoms): 55 to 695 s each on 16 vCPUs (AMD EPYC, Intel Xeon).", "a search for a fragment's poses with the learned potential PET-MAD (104 atoms): 406 s on 16 vCPUs (AMD EPYC).", "a search for a step's saddles with the learned potential PET-MAD, 2 runs (104 to 128 atoms): 3,505 to 4,716 s each on 16 vCPUs (AMD EPYC).", "a search for a fragment's poses among spectators with the learned potential PET-MAD (128 atoms): 850 s on 16 vCPUs (Intel Xeon).", "rev-vdW-DF2 search for a saddle and its ends in our DFT code, with the learned potential PET-MAD choosing the steps (128 atoms): 4,123 s on 16 vCPUs (Intel Xeon).", "r²SCAN+rVV10 single point on a slab in our DFT code, with a search for lower electronic states, 2 runs (120 to 128 atoms): 240 to 739 s each on 16 vCPUs (AMD EPYC, Intel Xeon).", "optB88-vdW single point on a slab in our DFT code, with a search for lower electronic states, 2 runs (120 to 128 atoms): 74 to 76 s each on 16 vCPUs (AMD EPYC, Intel Xeon).", "RPBE single point on a slab in our DFT code, with a search for lower electronic states, 2 runs (120 to 128 atoms): 57 to 67 s each on 16 vCPUs (AMD EPYC, Intel Xeon).", "rev-vdW-DF2 force constants of an adsorbate by finite differences in our DFT code, 2 runs (128 atoms): 854 to 1,340 s each on 16 vCPUs (Intel Xeon)."]}